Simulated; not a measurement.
{"formula": "Cu2C4N2H3SCl", "space_group": "P-1", "property": "spin–orbit splittings at the band edges", "method": {"name": "r²SCAN with spin–orbit coupling", "program": "dft", "known_error": "In our tests on 11 semiconductors with no atom heavier than tellurium, r²SCAN's split-off energies were typically 5% under the measured ones (in Carrier and Wei, arXiv:cond-mat/0403409), while its gaps are usually too narrow, and its spin splittings have had only one test against measurement (Sakano et al., arXiv:1205.3005)."}, "notes": ["The bands, and so the gap, were made self-consistent with spin–orbit coupling, with no atom moved.", "The crystal has an inversion, which with time reversal keeps every level twofold, so no band's spins are split.", "Coordinates of k are in the reciprocal axes of the conventional cell.", "The remaining notes are on the crystal's structure and ground state.", "r²SCAN binds monovalent Cu in halides too weakly against divalent Cu and the metal, by 0.3 to 0.5 eV for each Cu atom in our tests against measurement. So it makes the real CuCl, CuBr and CuI unstable, and halides with less Cu too stable.", "r²SCAN+rVV10 puts Cu's and Ag's filled d levels too high, so such a compound's gap is typically 0.6 to 1.1 eV too narrow, and can close."], "values": {"r²SCAN_gap_without_the_coupling_eV": 1.26, "r²SCAN_gap_with_the_coupling_eV": 1.25, "valence_top_at": "near k = (0.02, 0.46, 0.29)", "conduction_bottom_at": "zone-boundary point k = (0, 0, 0.5)", "valence_spin_splitting_meV": 0, "valence_spin_splitting_coefficient_α_eV_Å": 0, "conduction_spin_splitting_meV": 0, "conduction_spin_splitting_coefficient_α_eV_Å": 0}, "structure": {"cell": {"a": 3.779, "b": 8.018, "c": 10.191, "alpha": 96.66, "beta": 92.84, "gamma": 95.11}, "sites": [["Cu", "2i", 0.0455, 0.429, 0.3782], ["Cu", "2i", 0.3607, 0.8982, 0.6091], ["C", "2i", 0.0073, 0.2432, 0.9082], ["C", "2i", 0.0787, 0.6284, 0.1634], ["C", "2i", 0.1319, 0.2346, 0.6496], ["C", "2i", 0.1678, 0.112, 0.8422], ["N", "2i", 0.0144, 0.6308, 0.292], ["N", "2i", 0.2286, 0.1059, 0.7134], ["H", "2i", 0.0457, 0.7537, -0.0119], ["H", "2i", 0.2027, 0.5195, 0.1206], ["H", "2i", 0.2517, 0.007, 0.8903], ["S", "2i", 0.1914, 0.2217, 0.481], ["Cl", "2i", 0.4637, 0.7237, 0.7907]], "relaxed_in": "r²SCAN+rVV10", "starting_structure": "a measured one from the Crystallography Open Database"}, "ground_state": {"method": "r²SCAN+rVV10", "program": "dft", "energy_above_hull_meV_per_atom": 231, "magnetic_order": "none"}, "notes_on_the_results": {"notes": ["Without the coupling, neither edge is a threefold level that lies clear of the other bands, so no split-off energy is given."]}, "run_times": {"this_property": ["r²SCAN single point (26 atoms, 36 k-points): 14 s on 4 vCPUs (AMD EPYC).", "r²SCAN single point (26 atoms, 144 k-points): 13 s on 16 vCPUs (AMD EPYC).", "r²SCAN single point with band energies, 3 runs (26 atoms, 36 k-points): from 10 s (bands at 54 k-points) to 21 s (bands at 114 k-points) on 16 vCPUs (AMD EPYC), summing to 41 s.", "r²SCAN+SOC single point with band energies (26 atoms, 36 k-points, with a search for the band edges over many further k-points): 27 s on 16 vCPUs (AMD EPYC).", "Together these used 23 vCPU-minutes."]}}